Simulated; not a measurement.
{"formula": "CaAl2O(BO3)2", "space_group": "R-3c", "property": "point defect", "of": {"defect": "O vacancy", "site": ["O", "6a", 0, 0, 0.25]}, "method": {"name": "DD-RSH-CAM supercell at one k-point, with the atoms held where r²SCAN left them after a search in PBEsol, and corrected for its size", "program": "VASP 6.6.1, with our DFT code for the band gap and the permittivities, and pydefect 0.10.1 for the correction", "known_error": "Seven anion vacancies' levels were 0.2 eV from measured ones on average."}, "notes": ["Only the nearest neighbours are listed, so longer bonds may be left out.", "In our tests on nine oxides of Zn, Cd or main-group metals, DD-RSH-CAM's gap was always wider than the measured one, by 0.7 eV on average. So this gap may be too wide, and levels may lie nearer one edge or both than is given.", "The remaining notes are on the crystal's structure and ground state.", "The gap in r²SCAN is typically 20 to 30% too narrow, by our tests."], "caution": "Some of these results are doubtful; see the notes after them.", "values": {"host_band_gap_eV": 9.44, "stable_charges": [2, 0], "further_charges_may_be_stable": true, "transition_levels": [{"charges": "+2/0", "above_valence_band_eV": 4.77, "below_conduction_band_eV": 4.66}]}, "structure": {"cell": {"a": 4.821, "c": 46.675}, "sites": [["Ca", "6b", 0, 0, 0], ["Al", "12c", 0, 0, 0.2141], ["B", "12c", 0, 0, 0.1343], ["O", "6a", 0, 0, 0.25], ["O", "36f", 0.0316, 0.4032, 0.0314]], "relaxed_in": "r²SCAN", "starting_structure": "a calculated one from the Materials Project"}, "ground_state": {"method": "r²SCAN", "program": "our DFT code", "energy_above_hull_meV_per_atom": 20, "magnetic_order": "none"}, "notes_on_the_results": {"notes": ["Charges from +2 to 0 were calculated, in a supercell of 96 atoms whose images lie 9.6 Å apart. There, at one mean-value k-point, away from Γ, VASP relaxed about 13 defect structures with PBEsol, and then, with r²SCAN, the best at each charge that the defect held. A relaxation stops, often at its first step in the second functional, once it is predicted to gain under 4 meV more in the first or 8 meV in the second, and that gain is counted. One that runs out of steps may have up to 50 meV left. The size correction (after Kumagai and Oba) uses a static permittivity of 4.1 to 6.3 by axis. Of two sites it is on the one that is lowest at a charge of +2, by 0.78 eV in PBEsol. Its other charges were started only there, and on another site its levels may differ.", "VASP then ran DD-RSH-CAM on three of the defect's structures and on the perfect cell, with the atoms held. Those are the states that were stable in r²SCAN or might become so, and the hybrid hasn't tested any other charge. The valence-band top is the perfect cell's highest level, moved by r²SCAN's step from its k-point to the true top, and the gap of 9.4 eV is DD-RSH-CAM's by our DFT code. DD-RSH-CAM's share of exact exchange falls from 100% at short range to 42% at long range, which is the inverse of the crystal's electronic permittivity, and is half way between at 0.4 Å.", "As the Fermi level rises through the gap, the defect's charge goes from +2 to 0. (+2/0) lies 4.77 eV above the valence-band top and 4.66 eV below the conduction-band bottom. It takes more than one electron at once (negative U), and there the charge +1 lies 0.27 eV higher. No negative state was found to be stable in the gap.", "Counting from the valence-band top, the study from r²SCAN's energies, in HSE06's gap of 6.6 eV, has (+2/0) at 2.89 eV. That puts (+2/0) 3.70 eV below HSE06's conduction-band bottom.", "At a charge of +2, one O atom nearby moves 2.0 Å, to lie between two empty sites, and then has 1 B at 1.47 Å and 2 Al at 1.84 Å, while 3 other O atoms move 1.1 to 1.8 Å. At a charge of 0, its 2 nearest Al (at first 1.68 Å away) move about 0.3 Å inwards.", "At a charge of +1, DD-RSH-CAM leaves a force of 0.9 eV/Å, net of any in the perfect cell, on an atom of a localised state that misses being stable by 0.27 eV, so that state might gain up to some tenths of an eV by relaxing.", "No run was made at a negative charge, since the search stops where PBEsol shows no level of the defect's own for more electrons, so such a state isn't ruled out.", "At +2 the search also started with the cation that has lost its O bonded to another anion nearby. The sites were compared without such starts, which only the reported one had. Where that left a charge with several likely forms, r²SCAN relaxed each, and chose among them. A lower form that none of the starts leads to isn't ruled out."]}, "run_times": {"this_property": ["Our DFT code, r²SCAN DFPT permittivity and Born charges with their ground state (24 atoms, 49 k-points, further k-points of its own for the field's response): 16 s on 16 vCPUs (AMD EPYC).", "Our DFT code, RPA@r²SCAN dielectric matrix at one q-point with its ground state (24 atoms, 4 k-points, 1,306 empty bands, 150 eV screening cutoff): 29 s on 16 vCPUs (AMD EPYC).", "Our DFT code, DD-RSH-CAM single point (24 atoms, 16 k-points): 24 s on 16 vCPUs (Intel Xeon).", "Our DFT code, r²SCAN single point (24 atoms, 49 k-points): 8 s on 4 vCPUs (Intel Xeon 6975P-C).", "Our DFT code, HSE06 single point (24 atoms, 16 k-points): 17 s on 16 vCPUs (AMD EPYC).", "Our DFT code, r²SCAN single point with band energies (24 atoms, 100 k-points, bands at 4 k-points): 10 s on 4 vCPUs (AMD EPYC).", "Our DFT code, r²SCAN DFPT Γ-point phonons, permittivity and Born charges with their ground state (24 atoms, 49 k-points, further k-points of its own for the field's response): 34 s on 16 vCPUs (AMD EPYC).", "pydefect, finite-size charge corrections, 14 runs: 2 to 4 s each on 4 vCPUs, summing to 39 s.", "Its runs, timed or not, include those on the perfect crystal, and the semilocal search for the defect's structures."]}}